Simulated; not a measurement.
{"formula": "HfTi2Ru", "space_group": "Immm", "property": "plasma frequency and Fermi velocity", "method": {"name": "r²SCAN", "program": "The DFT code and BoltzTraP2 26.3.1", "known_error": "In our tests on 28 metals, its plasma frequencies missed the measured ones by 13% in the median and were mostly too high, most of all in the magnets Fe and FeSn, at 1.7 and 2.6 times the measured."}, "notes": ["BoltzTraP2 interpolated the bands from 1178 irreducible k-points. The sums over the Fermi surface are at 300 K, without spin–orbit coupling. The plasma frequency is Drude's, unscreened. All electrons are taken to have one mean free path λ, which isn't calculated. Correlations that make electrons heavier are left out."], "values": {"plasma_frequency_eV": 3.77, "rms_fermi_velocity_1e5_m_per_s": 3.03, "resistivity_times_mean_free_path_1e-16_ohm_m2": 11.4, "lowest_plasma_frequency_eV": 3.31, "highest_plasma_frequency_eV": 4.28, "resistivity_times_mean_free_path_along_best_axis_1e-16_ohm_m2": 8.4, "resistivity_times_mean_free_path_along_worst_axis_1e-16_ohm_m2": 15.2}, "structure": {"cell": {"a": 3.156, "b": 4.598, "c": 9.363}, "sites": [["Hf", "2a", 0, 0, 0], ["Ti", "4j", 0.5, 0, 0.2753], ["Ru", "2c", 0.5, 0.5, 0]], "relaxed_in": "r²SCAN", "starting_structure": "a calculated one from the Alexandria database"}, "ground_state": {"method": "r²SCAN", "program": "dft", "energy_above_hull_meV_per_atom": 6, "magnetic_order": "none"}, "notes_on_the_results": {"notes": ["The plasma frequency is 4.28 eV along a, 3.66 along c and 3.31 along b, with a root mean square of 3.77. On their own k-mesh, these sums have 1.01 states per eV and atom at the Fermi level.", "The resistivity times λ is 8.40 × 10⁻¹⁶ Ω m² along a, 12.6 along c and 15.2 along b, with a harmonic mean of 11.4."]}, "run_times": {"this_property": ["r²SCAN single point with band energies, 4 runs (4 atoms, 648 k-points): from 12 s (bands at 188 k-points) to 17 s (bands at 320 k-points) on 4 vCPUs (AMD EPYC), summing to 58 s.", "r²SCAN single point with band energies (4 atoms, 648 k-points, bands at 1,178 k-points): 9 s on 16 vCPUs (AMD EPYC).", "BoltzTraP2, band interpolation and Boltzmann transport, 3 runs (4 atoms): from 3 s (4 bands, 188 irreducible k-points) to 9 s (5 bands, 1,178 irreducible k-points) on 4 vCPUs (AMD EPYC), summing to 16 s.", "Together these used 7.3 vCPU-minutes."]}}